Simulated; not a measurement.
{"material": "amorphous Fe₇₈P₁₂B₁₀", "nominal_atomic_percent": {"B": 10.0, "Fe": 78.0, "P": 12.0}, "how_its_cells_were_made": "The learned potential PET-OMat-S 1.0 cooled 4 melts of about 100 atoms (starting temperature 2500 to 2800 K) at 68 to 78 K/ps, with its pressure corrected to DFT's, to 45% of their starting temperature, and then to 300 K in a few ps. VASP, in r²SCAN at one k-point, with collinear spin from a ferromagnetic start, then relaxed each glass's atoms and volume at 0 K. So fast a quench leaves more disorder than a real glass has, and the composition may really crystallise or unmix.", "cell": "Number 3 of 4. One cell's values scatter about the glass's.", "atoms_in_the_cell": {"B": 10, "Fe": 78, "P": 12}, "structure": {"method": "A learned potential's quench, relaxed in r²SCAN by VASP.", "cubic_cell_side_angstrom": 10.377, "positions_angstrom": {"B": [[5.66, 1.62, 1.68], [2.61, 1.13, 5.69], [7.44, 3.8, 3.5], [0.9, 8.05, 0.92], [1.32, 6.75, 6.65], [3.79, 1.13, 7.11], [9.59, 0.83, 5.57], [4.59, 3.61, 9.45], [5.3, 0.89, 8.77], [4.68, 6.02, 6.14]], "Fe": [[9.05, 8.41, 0.89], [6.49, 4.85, 1.77], [5.17, 7.04, 9.04], [7.51, 2.41, 1.88], [6.77, 2.92, 5.4], [9.24, 8.78, 5.18], [3.51, 9.58, 5.93], [0.82, 2.12, 5.39], [3.44, 1.9, 9.1], [5.45, 3.02, 3.27], [6.48, 5.42, 6.9], [6.7, 10.24, 1.0], [9.65, 0.4, 7.6], [3.81, 4.93, 2.95], [5.23, 2.75, 7.57], [2.08, 6.0, 0.62], [8.46, 5.97, 0.4], [8.57, 4.69, 5.18], [0.85, 4.4, 4.02], [2.75, 7.69, 9.54], [1.5, 5.49, 8.2], [5.54, 7.92, 6.85], [7.73, 8.95, 3.14], [2.47, 3.91, 9.77], [4.07, 7.05, 1.67], [9.9, 0.29, 3.67], [2.24, 1.49, 1.23], [0.24, 8.42, 3.09], [1.78, 8.0, 5.13], [1.98, 0.3, 3.67], [9.23, 5.04, 8.05], [4.2, 0.75, 2.88], [0.06, 4.5, 10.28], [0.9, 10.07, 5.75], [8.86, 0.45, 10.08], [7.63, 0.57, 5.56], [4.51, 4.08, 5.46], [2.65, 9.16, 1.31], [8.41, 6.6, 3.02], [7.28, 1.26, 8.04], [2.93, 2.75, 3.84], [1.85, 0.73, 7.69], [4.48, 5.29, 0.21], [6.64, 7.42, 0.75], [6.46, 9.42, 9.1], [6.68, 0.84, 3.43], [1.68, 4.01, 1.81], [9.18, 2.62, 6.57], [4.3, 7.07, 4.49], [7.06, 7.34, 5.01], [2.06, 6.64, 3.08], [0.83, 9.31, 9.51], [4.07, 5.04, 7.94], [7.71, 8.99, 7.0], [9.99, 2.33, 1.09], [5.65, 9.38, 4.69], [6.17, 2.33, 10.08], [6.16, 5.22, 4.31], [8.96, 2.64, 9.12], [9.26, 4.3, 2.43], [4.46, 0.53, 0.39], [0.07, 6.3, 1.82], [3.88, 9.63, 8.48], [6.5, 4.78, 9.31], [8.94, 2.43, 4.07], [5.64, 0.08, 6.88], [3.31, 7.22, 7.14], [2.52, 5.47, 5.54], [7.7, 7.06, 8.74], [2.74, 3.05, 6.73], [4.11, 3.01, 1.18], [10.3, 6.46, 4.81], [10.17, 7.89, 7.33], [4.68, 1.53, 5.2], [0.47, 10.22, 1.37], [0.76, 2.95, 8.17], [5.25, 9.04, 2.37], [0.03, 6.97, 9.64]], "P": [[3.29, 8.85, 3.52], [6.09, 7.0, 2.92], [0.53, 4.31, 6.3], [8.12, 3.8, 0.39], [0.79, 1.24, 9.73], [8.63, 0.44, 1.93], [1.82, 8.82, 7.52], [7.41, 3.49, 7.54], [8.5, 6.69, 6.5], [4.71, 8.7, 0.16], [8.94, 8.93, 8.98], [0.75, 2.23, 3.05]]}}, "density": {"method": "The volume that VASP's r²SCAN gave after the learned potential's quench.", "known_error": "Against 31 measured amorphous metals it was 3% high on average, and its root-mean-square error in a change was 9%.", "g_per_cm3": 7.19}}